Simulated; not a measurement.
{"formula": "La3Ge4", "space_group": "Immm", "property": "relaxed structure and formation energy", "method": {"name": "r²SCAN", "program": "dft", "known_error": "On alloys and other crystals with few anions or none in our tests, it missed measured formation enthalpies by 0.05 eV per atom and volumes by 1.5% on average. Its competing phases and elements may have used any of our builds. Put on one zero, their energies agreed within 0.13 meV per atom in nine of ten, but about one magnetic run in fifty ended in another state."}, "notes": ["A learned potential took the relaxation's first steps, and DFT finished it. No distortion of lower symmetry was looked for, except any that an order of spins or orbitals brings, so the crystal may be unstable against one.", "The hull is built from a list of measured and predicted phases of these elements, in the same method. Most of those were relaxed by a learned potential and then loosely by DFT, which in a few left the potential's cell as it was.", "The states at the Fermi level are averaged over about 0.1 eV.", "A label such as La1 counts that element's sites, in the structure's order.", "The formation energy is relative to double hcp La and diamond Ge."], "structure": {"cell": {"a": 4.137, "b": 4.624, "c": 18.79}, "sites": [["La", "2a", 0, 0, 0], ["La", "4j", 0.5, 0, 0.1801], ["Ge", "4i", 0, 0, 0.4335], ["Ge", "4j", 0.5, 0, 0.3488]], "relaxed_in": "r²SCAN", "before_relaxation": {"source": "a calculated one from the Alexandria database", "space_group": "Immm", "cell": {"a": 4.153, "b": 4.614, "c": 18.844}, "sites": [["La", "2a", 0, 0, 0], ["La", "4j", 0.5, 0, 0.1803], ["Ge", "4i", 0, 0, 0.4333], ["Ge", "4j", 0.5, 0, 0.3476]]}}, "values": {"formation_energy_eV_per_atom": -0.851, "energy_above_hull_meV_per_atom": 41, "cohesive_energy_eV_per_atom": 4.75, "band_gap_eV": 0.0, "states_at_fermi_level_per_eV_per_atom": 0.48, "unenhanced_sommerfeld_coefficient_mJ_per_K2_per_mol_of_atoms": 1.13, "density_g_per_cm3": 6.53, "volume_Å3_per_atom": 25.67, "magnetic_order": "none", "dimensions_of_bonding": 3, "is_polar": false, "nearest_neighbours_Å": {"Ge–Ge": 2.5, "La–Ge": 3.15}, "neighbours": {"La1": "12 Ge (8 at 3.34 and 4 at 3.66 Å) and 4 La at 3.97 Å", "La2": "7 Ge (6 at 3.15 and 1 at 3.17 Å) and 8 La (2 at 3.97, 4 at 4.07 and 2 at 4.14 Å)", "Ge1": "3 Ge (1 at 2.50 and 2 at 2.61 Å) and 6 La (2 at 3.15 and 4 at 3.34 Å)", "Ge2": "2 Ge at 2.61 Å (105° apart) and 7 La (4 at 3.15, 1 at 3.17 and 2 at 3.66 Å)"}, "lowest_mixture_of_other_formulas": [{"formula": "La3Ge5", "space_group": "Fdd2", "share_of_atoms": 0.571, "formation_energy_eV_per_atom": -0.855, "structure_is_from": "the Materials Project"}, {"formula": "LaGe", "space_group": "Cmcm", "share_of_atoms": 0.429, "formation_energy_eV_per_atom": -0.942, "structure_is_from": "the Materials Project"}], "energy_above_that_mixture_meV_per_atom": 41}, "notes_on_the_results": {"notes": ["Another structure of this formula, one built by analogy with a form of Tb₃Ge₄, in space group Cmcm, lies 12 meV per atom below the crystal. That structure has a formation energy of −0.863 eV per atom and 25.9 Å³ per atom, and is listed with 14 atoms in its primitive cell. On its own mesh of k-points, that structure's gap is zero in r²SCAN.", "No lower state came from starting with parallel or opposed spins."]}, "run_times": {"relaxation_and_ground_state": ["The learned potential PET-MAD, first guess at the structure, which DFT may not use (7 atoms): 10 s on 4 vCPUs (Intel Xeon).", "r²SCAN single point, 9 runs (7 atoms): from 8 s (240 k-points, light settings) to 30 s (240 k-points, spin-polarised, light settings) on 4 vCPUs (Intel Xeon), summing to 2.6 min.", "r²SCAN single point, 4 runs (14 atoms, spin-polarised, light settings): from 18 s (96 k-points) to 23 s (120 k-points) on 16 vCPUs (Intel Xeon), summing to 80 s.", "r²SCAN relaxation (7 atoms, 200 k-points, 6 steps): 11 s on 16 vCPUs (Intel Xeon).", "r²SCAN single point with band energies (7 atoms, 320 k-points, bands at 239 k-points): 8 s on 16 vCPUs (AMD EPYC).", "Together these used 37 vCPU-minutes."]}}